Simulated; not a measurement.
{"formula": "Rb3Cd2NiF9", "space_group": "P-3m1", "property": "band gap", "method": {"name": "HSE06, without phonons or spin–orbit coupling", "program": "dft", "known_error": "In our tests on 44 magnetic insulators of 3d metals, HSE06 missed the measured gap, mostly an edge of absorption, by 0.7 eV on average, and was usually too wide."}, "notes": ["Whether the gap is direct is judged in the zone of the magnetic cell, which is twice as large as the crystal's primitive cell and folds its bands.", "Excitations within a partly filled d shell can absorb light far below this gap.", "The remaining notes are on the crystal's structure and ground state.", "r²SCAN+U can choose the wrong magnetic order, or give one to a crystal that really has none."], "values": {"band_gap_eV": 5.24, "gap_type": "indirect, but nearly direct", "least_direct_gap_eV": 5.25, "sizes_of_the_largest_moments_within_atomic_spheres_μB": {"Ni": 1.76}}, "structure": {"cell": {"a": 6.066, "c": 7.448}, "sites": [["Rb", "1a", 0, 0, 0], ["Rb", "2d", "1/3", "2/3", 0.333], ["Cd", "2d", "1/3", "2/3", 0.8203], ["Ni", "1b", 0, 0, 0.5], ["F", "3e", 0.5, 0, 0], ["F", "6i", 0.1576, 0.8424, 0.655]], "relaxed_in": "r²SCAN+U (U = 2.4 eV on Ni)", "starting_structure": "a calculated one from the Alexandria database"}, "ground_state": {"method": "r²SCAN+U", "program": "dft", "energy_above_hull_meV_per_atom": 0, "band_gap_eV": 4.21, "magnetic_order": "antiferromagnetic"}, "run_times": {"this_property": ["HSE06 single point with band energies (30 atoms, 12 k-points, bands at 7 k-points, spin-polarised): 2.3 min on 16 vCPUs (Intel Xeon)."]}}